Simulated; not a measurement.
{"reaction": "[Bi(C₂HO₄)(H₂O)₆]²⁺ ⇌ [Bi(C₂O₄)(H₂O)₆]⁺ + H⁺", "what": "Loss of a proton from Bi(III) with 1 × oxalate, at a net charge of +2", "ligand": {"name": "oxalate", "as_a_neutral_molecule": "C₂H₂O₄", "SMILES_without_its_movable_protons,_and_with_its_donors_numbered": "[O-:1]C(=[O:2])C([O-:3])=[O:4]"}, "about": "An equilibrium in water at 25 °C and infinite dilution, of the sort that decides what wet etches, cleans and polishes dissolve and keep in solution. A complex here has one central atom, and is given in its lowest form found, with whatever number of bound waters that has. Ions and ligands are crossed to fill series, so many of these species would really precipitate, polymerise or react further, or form too slowly to be seen, and none of that is considered.", "series": ["Loss of a proton from M(III) with 1 × oxalate, at a net charge of +2", "Loss of a proton from Bi(III) with 1 × L, at a net charge of +2", "Loss of a proton from Bi(III) with n × oxalate, at a net charge of +4 − 2n", "Loss of a proton from Bi(III) with 1 × oxalate, at a net charge of q"], "method": {"solvent": "There are two models of the water, both inside a continuum. The fuller one gives each solute 12 explicit outer waters, beyond any that are bound to its centre. The other has no outer waters. The continuum has no hydrogen bonds, and hydrates small or highly charged ions too weakly, so without outer waters a reaction that neutralises charge is often too favourable by many powers of ten.", "structures": "The learned potential OrbMol-v2, with a cheap continuum and corrections from DFT, searched the number of bound waters, the donors, the protons' places, the shape and the conformation. The lowest forms were then relaxed in B3LYP-D4 by PySCF, in C-PCM water with SMD's radii, with def2-SVP on H to F, def2-TZVP on heavier atoms (less the main groups' f functions), and diffuse functions on N, chalcogens and halogens. They were ranked by their free energy in ωB97M-V, the main method, less 8 kJ/mol for each bound water, which is our estimate of its gain from outer waters. The lowest was given outer waters, as were any close second and any likely form with one or two more bound waters, which may last only among outer ones. The lowest of those was then taken, by that method and the potential's vibrations, or by DFT's own where those were in doubt. It's used in every method. The model with no outer waters uses the form from which that cluster was begun, which needn't be its own lowest. Except under its clusters, a species is described below as it is with no outer waters.", "outer_waters": "The learned potential searched about 250 arrangements of the outer waters on that form, and B3LYP-D4 relaxed the whole of the likeliest cluster in which the solute keeps its protons and ligands. Its vibrations are from one-sided differences of DFT's forces, less the potential's estimate of their anharmonic error. A solute X has the chemical potential of X(H₂O)₁₂, less that of (H₂O)₁₂ at a twelfth of the liquid's concentration. One minimum so stands for the liquid's many arrangements. Bound waters may come off as it relaxes, which leaves more than 12 outer ones, and those further ones are subtracted at water's own chemical potential. The solute's conformation isn't searched again among the waters, so it may keep an inner hydrogen bond that they would really open. A free ligand, or an ion with only water's ligands, usually has the mean of two or three independent searches. Any CCSD(T) value with outer waters is ωB97M-V's, plus what CCSD(T) changes in the reaction without them, in which each proton is for this counted as H₃O⁺ less H₂O. There is none if a species has another form among the waters.", "free_energies": "All methods share the terms for nuclear motion: a rigid rotor with B3LYP-D4's unscaled harmonic vibrations, from differences of its forces, with Grimme's free-rotor entropy for modes under about 100 cm⁻¹. Small imaginary wavenumbers, which waters' nearly free turns often give, count as real. The terms include the spin's multiplicity and the symmetry number, which for a complex and its clusters is that of its donors on the nearest ideal polyhedron, halved if it's chiral and its ligand isn't. A linear complex has the whole molecule's, if that is larger. Other forms, conformers and orbital degeneracy aren't counted. Solutes are at 1 mol/L, and water is the pure liquid.", "energies": "Final energies are single points by PySCF, in the def2-TZVPD basis with density fitting, in SMD's continuum of water at 25 °C, with SMD18's radii for Br and I and at least 2 Å for each metal. Elements past Kr have def2's scalar-relativistic core potentials, and there is no other relativity, no spin–orbit coupling and no counterpoise correction. The second continuum is C-PCM, with 1.2 times the van der Waals radii (1.32 Å for H, and at least 2.4 Å for metals) and no surface tensions. The values in a vacuum are on the same structures. There most ions with two or more negative charges don't bind their last electrons, which only the basis holds in. CCSD(T) is a composite estimate of its basis limit in a vacuum, with ωB97M-V's solvation energy added: Hartree–Fock in quadruple zeta, MP2's correlation extrapolated from triple and quadruple zeta (both by PySCF), and Psi4's DLPNO-CCSD(T) less its local MP2 in triple zeta, with its normal cut-offs, but for a tight one on pairs and looser ones on triples. The bases are jun-cc-pV(n+d)Z for H, B to F and Al to Cl, cc-pwCVnZ for the d block, and aug-cc-pwCVnZ less its highest diffuse shell for the heavier p block, with core potentials from Cu on. The d block's outer cores and the heavier p block's d shells are correlated, and other cores are frozen. On 14 small reactions of ours, the local approximation was 0.014 eV (0.6% of their mean size) from canonical CCSD(T) on average, and at most 0.04 eV (3%), and bound every complex a little too weakly.", "water": "With outer waters, a water molecule's chemical potential is the step from (H₂O)₁₂ to (H₂O)₁₃, by the means of about 16 searches of each. Without them, it's that of one molecule in the continuum, at 55.34 mol/L.", "protons": "With outer waters, the proton's chemical potential is calculated, as the step from (H₂O)₁₂ to H⁺(H₂O)₁₂. Without them it isn't calculated: its hydration free energy is −1112.5 kJ/mol, which Tissandier and colleagues derived from measurements (as given by Kelly, Cramer and Truhlar, J. Phys. Chem. B 111, 408).", "properties": "Charges, spins and Wiberg's bond orders are of ωB97M-V's orbitals in SMD, in intrinsic atomic orbitals that are built on the free atoms' Hartree–Fock orbitals. The frontier levels are that calculation's too, where the lowest empty one is often a diffuse state, and the dipole is about the centre of mass.", "tests": "Of 464 species that were searched again with twice the starts, 13 came out over 14 kJ/mol lower with outer waters, which is 2.5 powers of ten in a constant, and 13 as much higher. The largest fall was 25 kJ/mol. Of 925 searches of outer waters on ions that had several, 1 ended over 25 kJ/mol above their middle one, or the lower of two. Such a stray is left out, but wouldn't be noticed in a complex with a ligand, which nearly always has only one. In 189 reactions with no outer waters, ωB97M-V/def2-QZVPPD was 2.9 kJ/mol from the main method on average (4.2% of their free energies' mean size). In 189 reactions with no outer waters, ωB97M-V by Psi4 was 0.9 kJ/mol from the main method on average (1.3% of their free energies' mean size).", "runs": "The runs below include those on rival forms, whose warnings needn't apply to the forms that are used."}, "results": [{"model": "with 12 outer waters", "equation": "[Bi(C₂HO₄)(H₂O)₆]²⁺ ⇌ [Bi(C₂O₄)(H₂O)₆]⁺ + H⁺", "known_error": "Against 183 pKa values of complexes and oxoacids that were measured, or follow from measured constants, ωB97M-V's values with 12 outer waters were 1.6 powers of ten off on average (26% of their mean size), with a mean error of −0.3. The other methods' average misses were: PBE0-D3(BJ) 2.2, r²SCAN-D4 2.6, CCSD(T) 2.1 (on 81). Between like-charged cases that differ only in the ion or the ligand, the 1548 changes were off by 55% of their measured mean size, and 90% of the 1221 of a power of ten or more had the right sign. Within one oxidation state, the 563 changes were off by 80% of their measured mean size, and 85% of the 362 of a power of ten or more had the right sign. The check of ωB97M-V, whose marks were 2 powers of ten, 50% and 85%, was missed. For the 27 with this case's charges, the mean error was −0.4, with a standard deviation of 1.6. For the 4 with this ion, the mean error was +0.4. Too few have this ligand to give an error for those.", "scatter": "Independent searches of one solute's outer waters scatter by about 6 kJ/mol, which here is a standard deviation of about 1.4 in the value.", "pKa": {"ωB97M-V": -3.0, "PBE0-D3(BJ)": -4.5, "r²SCAN-D4": -4.2, "CCSD(T)": -4.4}, "agreement": "The 4 methods agree in sign, and span 1.5, or 50% of ωB97M-V's value. They share the structures and the model of the water, whose errors aren't in that spread."}, {"model": "with no outer waters", "equation": "[Bi(C₂HO₄)(H₂O)₆]²⁺ ⇌ [Bi(C₂O₄)(H₂O)₆]⁺ + H⁺", "known_error": "Against 184 pKa values of complexes and oxoacids that were measured, or follow from measured constants, ωB97M-V's values with no outer waters were 3.7 powers of ten off on average (61% of their mean size), with a mean error of −1.6. The other methods' average misses were: PBE0-D3(BJ) 3.7, r²SCAN-D4 3.6, LC-ωPBE-D3(BJ) 3.8, CCSD(T) 4.3 (on 98). Between like-charged cases that differ only in the ion or the ligand, the 1583 changes were off by 91% of their measured mean size, and 87% of the 1256 of a power of ten or more had the right sign. Within one oxidation state, the 564 changes were off by 118% of their measured mean size, and 85% of the 363 of a power of ten or more had the right sign. The check of ωB97M-V, whose marks were 2 powers of ten, 50% and 85%, was missed. For the 27 with this case's charges, the mean error was −3.1, with a standard deviation of 2.6. For the 4 with this ion, the mean error was −2.9. Too few have this ligand to give an error for those.", "pKa": {"ωB97M-V": -5.9, "PBE0-D3(BJ)": -3.4, "r²SCAN-D4": -4.3, "LC-ωPBE-D3(BJ)": -3.6, "CCSD(T)": -5.8}, "agreement": "The 5 methods agree in sign, and span 2.5, or 42% of ωB97M-V's value. They share the structures and the model of the water, whose errors aren't in that spread.", "in_another_continuum": {"ωB97M-V in C-PCM": -8.7}}], "free_energy's_parts_kJ_per_mol": {"ωB97M-V energy in a vacuum": 735.4, "ωB97M-V SMD solvation": 399.5, "the protons' cited hydration": -1112.5, "B3LYP-D4 nuclear motion, with spin and symmetry": -56.4, "total with no outer waters": -33.9, "ωB97M-V change to the model with outer waters": 17.0, "total with 12 outer waters": -17.0}, "species": [{"species": "[Bi(C₂HO₄)(H₂O)₆]²⁺", "spin": "singlet", "coordination_number": 8, "shape": "dodecahedral", "bonds_to_the_centre": [{"donor": "carboxyl O of C₂HO₄", "B3LYP-D4_lengths_Å": [2.382, 2.57], "ωB97M-V_bond_orders": [0.32, 0.18]}, {"donor": "H₂O", "B3LYP-D4_lengths_Å": [2.494, 2.514, 2.516, 2.53, 2.565, 2.568], "ωB97M-V_bond_orders": [0.25, 0.23, 0.23, 0.23, 0.2, 0.2]}], "ωB97M-V_charges_e": {"Bi": 1.85, "C₂HO₄": -0.66, "H₂O, on average": 0.14}, "the_ligands'_movable_protons_are_on": {"carboxyl O": 1}, "most_positive_proton": {"on": "O", "ωB97M-V_charge_e": 0.444, "B3LYP-D4_bond_length_Å": 0.983}, "ωB97M-V_levels_eV": {"highest filled": -10.598, "lowest empty": 0.181}, "ωB97M-V_dipole_D": 17.07, "ωB97M-V_SMD_solvation_energy_kJ_per_mol": -960.8, "CCSD_T1_diagnostic": 0.0144, "B3LYP-D4_zero_point_energy_kJ_per_mol": 478.7, "symmetry_number": 1, "searched": {"relaxations by the learned potential": 220, "constitutions ranked by DFT": 32, "forms that DFT began to relax": 9}, "other_forms": [{"form": "[Bi(C₂HO₄)(H₂O)₅]²⁺", "spin": "singlet", "shape": "pentagonal bipyramidal", "donors": {"carboxyl O of C₂HO₄": 2, "H₂O": 5}, "the_ligands'_movable_protons_are_on": {"carboxyl O": 1}, "free_energy_above_it_with_no_outer_waters_kJ_per_mol": {"ωB97M-V": 5.9, "PBE0-D3(BJ)": 5.8, "r²SCAN-D4": 9.1, "LC-ωPBE-D3(BJ)": 2.8}}, {"form": "[Bi(C₂HO₄)(H₂O)₇]²⁺", "spin": "singlet", "shape": "dodecahedral", "donors": {"carboxyl O of C₂HO₄": 1, "H₂O": 7}, "the_ligands'_movable_protons_are_on": {"carboxyl O": 1}, "free_energy_above_it_with_no_outer_waters_kJ_per_mol": {"ωB97M-V": 21.7, "PBE0-D3(BJ)": 21.6, "r²SCAN-D4": 20.4, "LC-ωPBE-D3(BJ)": 25.8}}], "B3LYP-D4_harmonic_wavenumbers_cm⁻¹": "25i 19 35 49 53 61 64 76 86 89 91 95 105 114 117 127 130 141 153 157 178 184 193 206 225 232 239 274 290 404 426 428 438 452 470 475 480 503 506 539 558 559 568 576 650 733 842 876 1204 1327 1446 1563 1565 1568 1568 1571 1576 1698 1758 3583 3733 3734 3736 3738 3738 3740 3812 3815 3815 3816 3817 3820", "B3LYP-D4_atoms_Å": "Bi 0.000 0.000 0.000; O 1.507 1.396 1.206; C 1.109 2.263 2.044; O 1.789 3.037 2.720; C -0.434 2.343 2.227; O -1.195 1.618 1.601; O -0.864 3.227 3.085; O -2.532 -0.344 -0.257; O -0.563 2.107 -1.282; O 1.618 0.311 -1.902; O 1.931 -1.496 0.598; O -0.241 -2.101 -1.451; O -0.567 -1.256 2.079; H -0.091 3.697 3.470; H -2.805 -0.378 -1.189; H -3.038 0.388 0.132; H -1.394 2.504 -0.970; H -0.691 1.952 -2.233; H 2.378 -0.290 -1.822; H 1.998 1.206 -1.917; H 2.724 -0.981 0.824; H 2.193 -2.062 -0.148; H -0.610 -1.891 -2.326; H -0.869 -2.732 -1.060; H -0.263 -2.179 2.047; H -1.527 -1.300 2.231", "forms_compared_with_outer_waters": {"about": "Each is from its own search, and as DFT left it. Their free energies are by ωB97M-V and the learned potential's vibrations, and are unsure by about 10 kJ/mol. ", "forms": [{"form": "[Bi(C₂HO₄)(H₂O)₆]²⁺", "spin": "singlet", "shape": "dodecahedral", "donors": {"carboxyl O of C₂HO₄": 2, "H₂O": 6}, "the_ligands'_movable_protons_are_on": {"carboxyl O": 1}, "free_energy_kJ_per_mol": 0}, {"form": "[Bi(C₂HO₄)(H₂O)₇]²⁺", "spin": "singlet", "shape": "dodecahedral", "donors": {"carboxyl O of C₂HO₄": 1, "H₂O": 7}, "the_ligands'_movable_protons_are_on": {"carboxyl O": 1}, "free_energy_kJ_per_mol": 22}]}, "its_clusters_with_outer_waters": [{"hydrogen_bonds_given_to_the_outer_waters": 12, "hydrogen_bonds_taken_from_them": 7, "ωB97M-V_charge_on_them_e": 0.59, "B3LYP-D4_bonds_to_the_centre_Å": {"carboxyl O of C₂HO₄": [2.356, 2.676], "H₂O": [2.454, 2.493, 2.499, 2.545, 2.568, 2.654]}, "ωB97M-V_chemical_potential_less_that_with_no_outer_waters_kJ_per_mol": -38.2}], "the_first_cluster's_B3LYP-D4_atoms_Å": "Bi 0.000 0.000 0.000; O 1.324 1.748 0.861; C 0.946 2.753 1.525; O 1.689 3.650 1.952; C -0.590 2.812 1.799; O -1.284 1.875 1.413; O -1.106 3.825 2.415; O -2.471 -0.920 0.308; O -1.258 1.455 -1.586; O 1.481 0.503 -1.891; O 2.079 -1.270 0.555; O -0.189 -1.975 -1.631; O -0.171 -0.704 2.439; H -0.468 4.580 2.711; H -3.093 -0.560 -0.344; H -2.784 -0.611 1.192; H -2.131 1.705 -1.184; H -0.743 2.309 -1.670; H 2.178 -0.192 -1.976; H 1.973 1.360 -1.789; H 2.712 -0.708 1.086; H 2.570 -1.474 -0.282; H -0.802 -1.608 -2.324; H -0.705 -2.649 -1.113; H 0.010 -1.671 2.458; H -1.101 -0.582 2.735; O 0.158 3.720 -1.578; H 0.016 4.341 -2.307; H 1.120 3.504 -1.602; O -1.513 -3.553 0.130; H -2.015 -2.735 0.328; H -0.775 -3.551 0.781; O 3.852 0.237 1.899; H 3.999 1.126 1.500; H 4.729 -0.175 1.933; O 4.080 2.826 0.818; H 3.338 3.242 1.319; H 4.864 3.367 0.996; O 2.792 2.862 -1.619; H 3.375 3.136 -2.342; H 3.339 2.884 -0.795; O 3.260 -1.565 -1.861; H 4.213 -1.562 -2.039; H 2.865 -2.328 -2.358; O 0.672 -3.249 1.842; H 1.354 -2.715 1.372; H 1.150 -3.899 2.379; O -2.844 -0.068 2.858; H -2.813 0.903 2.848; H -3.507 -0.313 3.523; O -1.767 -0.620 -3.344; H -1.407 -0.506 -4.237; H -1.587 0.228 -2.878; O 1.721 -3.482 -2.938; H 0.971 -2.984 -2.533; H 1.570 -3.437 -3.895; O -3.514 2.203 -0.251; H -4.220 1.541 -0.183; H -3.002 2.113 0.577; O 0.409 5.754 3.142; H 0.446 5.856 4.107; H 1.223 5.270 2.895"}, {"species": "[Bi(C₂O₄)(H₂O)₆]⁺", "spin": "singlet", "coordination_number": 8, "shape": "square antiprismatic", "bonds_to_the_centre": [{"donor": "carboxyl O of C₂O₄", "B3LYP-D4_lengths_Å": [2.321, 2.345], "ωB97M-V_bond_orders": [0.37, 0.34]}, {"donor": "H₂O", "B3LYP-D4_lengths_Å": [2.504, 2.532, 2.576, 2.601, 2.605, 2.704], "ωB97M-V_bond_orders": [0.24, 0.23, 0.2, 0.19, 0.18, 0.14]}], "ωB97M-V_charges_e": {"Bi": 1.81, "C₂O₄": -1.52, "H₂O, on average": 0.12}, "most_positive_proton": {"on": "O", "ωB97M-V_charge_e": 0.433, "B3LYP-D4_bond_length_Å": 0.972}, "ωB97M-V_levels_eV": {"highest filled": -9.997, "lowest empty": 0.475}, "ωB97M-V_dipole_D": 29.32, "ωB97M-V_SMD_solvation_energy_kJ_per_mol": -561.3, "CCSD_T1_diagnostic": 0.0152, "B3LYP-D4_zero_point_energy_kJ_per_mol": 442.3, "symmetry_number": 1, "searched": {"relaxations by the learned potential": 660, "constitutions ranked by DFT": 94, "forms that DFT began to relax": 17}, "other_forms": [{"form": "[Bi(C₂O₄)(H₂O)₅]⁺", "spin": "singlet", "shape": "pentagonal bipyramidal", "donors": {"carboxyl O of C₂O₄": 2, "H₂O": 5}, "free_energy_above_it_with_no_outer_waters_kJ_per_mol": {"ωB97M-V": -4.6, "PBE0-D3(BJ)": -4.8, "r²SCAN-D4": -2.1, "LC-ωPBE-D3(BJ)": -7.6}}, {"form": "[Bi(C₂O₄)(H₂O)₄]⁺", "spin": "singlet", "shape": "octahedral", "donors": {"carboxyl O of C₂O₄": 2, "H₂O": 4}, "free_energy_above_it_with_no_outer_waters_kJ_per_mol": {"ωB97M-V": -3.4, "PBE0-D3(BJ)": -5.7, "r²SCAN-D4": 1.7, "LC-ωPBE-D3(BJ)": -10.2}}], "B3LYP-D4_harmonic_wavenumbers_cm⁻¹": "13 31 38 45 50 56 64 65 76 81 89 92 105 106 109 122 130 140 154 160 167 174 184 194 210 223 229 269 331 349 378 380 381 410 427 434 463 464 490 497 504 543 544 580 773 854 894 1305 1410 1560 1564 1566 1567 1570 1575 1671 1682 3737 3740 3745 3746 3748 3755 3818 3818 3824 3825 3826 3833", "B3LYP-D4_atoms_Å": "Bi 0.000 0.000 0.000; O -1.076 3.686 2.093; C -0.989 2.630 1.464; O 0.098 1.987 1.242; C -2.294 1.988 0.870; O -2.134 0.885 0.228; O -3.374 2.553 1.040; O -0.931 -0.772 -2.303; O 2.528 0.542 0.316; O 0.305 1.811 -1.742; O -1.573 -1.970 0.529; O 1.328 -2.295 -0.531; O 0.329 -0.710 2.378; H -1.478 -0.089 -2.724; H -1.525 -1.532 -2.184; H 2.655 1.469 0.578; H 3.033 0.441 -0.507; H 0.798 1.499 -2.520; H 0.830 2.547 -1.384; H -1.293 -2.766 0.049; H -2.476 -1.788 0.220; H 1.706 -2.279 -1.425; H 2.094 -2.385 0.058; H 0.498 -1.664 2.456; H 1.100 -0.274 2.780", "forms_compared_with_outer_waters": {"about": "Each is from its own search, and as DFT left it. Their free energies are by ωB97M-V and the learned potential's vibrations, and are unsure by about 10 kJ/mol. ", "forms": [{"form": "[Bi(C₂O₄)(H₂O)₆]⁺", "spin": "singlet", "shape": "dodecahedral", "donors": {"carboxyl O of C₂O₄": 2, "H₂O": 6}, "free_energy_kJ_per_mol": 0}, {"form": "[Bi(C₂O₄)(H₂O)₅]⁺", "spin": "singlet", "shape": "capped trigonal prismatic", "donors": {"carboxyl O of C₂O₄": 2, "H₂O": 5}, "free_energy_kJ_per_mol": 10}]}, "its_clusters_with_outer_waters": [{"hydrogen_bonds_given_to_the_outer_waters": 12, "hydrogen_bonds_taken_from_them": 6, "ωB97M-V_charge_on_them_e": 0.39, "B3LYP-D4_bonds_to_the_centre_Å": {"carboxyl O of C₂O₄": [2.332, 2.374], "H₂O": [2.415, 2.567, 2.596, 2.64, 2.645, 2.75]}, "ωB97M-V_chemical_potential_less_that_with_no_outer_waters_kJ_per_mol": -28.3}], "the_first_cluster's_B3LYP-D4_atoms_Å": "Bi 0.000 0.000 0.000; O -1.793 3.455 2.003; C -1.511 2.363 1.492; O -0.341 2.015 1.124; C -2.631 1.301 1.255; O -2.238 0.195 0.767; O -3.806 1.581 1.539; O -1.438 0.348 -2.133; O 2.260 0.695 1.000; O 0.949 1.992 -1.450; O -1.350 -2.224 -0.477; O 1.828 -2.023 -0.358; O 0.059 -0.922 2.231; H -1.613 1.313 -2.260; H -2.308 -0.108 -2.032; H 2.310 1.679 0.961; H 2.934 0.392 0.349; H 1.553 1.608 -2.134; H 1.501 2.556 -0.857; H -0.845 -2.757 -1.135; H -2.200 -1.968 -0.911; H 2.642 -1.539 -0.632; H 2.003 -2.355 0.555; H -0.681 -1.576 2.326; H 0.877 -1.474 2.339; O 2.061 -2.739 2.270; H 1.531 -3.541 2.522; H 2.867 -2.749 2.808; O 0.306 -4.703 2.864; H -0.490 -4.192 2.579; H 0.331 -5.481 2.287; O -5.380 -0.249 0.175; H -6.125 0.242 -0.203; H -4.874 0.416 0.705; O 2.295 3.412 0.489; H 3.124 3.898 0.371; H 1.685 4.015 0.989; O 0.551 4.977 1.901; H -0.305 4.486 1.949; H 0.335 5.819 1.473; O -3.614 -1.214 -1.654; H -4.297 -0.868 -1.019; H -4.099 -1.656 -2.366; O 3.815 -0.307 -1.065; H 3.460 0.028 -1.927; H 4.754 -0.499 -1.199; O -1.694 -2.989 2.083; H -2.625 -3.012 2.348; H -1.682 -2.830 1.104; O 0.363 -0.992 -3.764; H 0.421 -1.869 -3.326; H -0.324 -0.508 -3.250; O -1.424 3.064 -2.219; H -0.484 2.859 -1.994; H -1.396 3.487 -3.089; O 2.458 0.590 -3.230; H 2.831 0.949 -4.049; H 1.734 -0.045 -3.499; O 0.446 -3.318 -2.218; H 1.106 -3.001 -1.549; H 0.665 -4.240 -2.418"}], "run_times": ["a search by a learned potential (OrbMol-v2, with a cheap continuum), with single points and forces by B3LYP-D4 in C-PCM water in PySCF, 3 runs (25 to 29 atoms): 363 to 739 s each on 16 vCPUs (AMD EPYC, Intel Xeon).", "relaxation of the likeliest forms by B3LYP-D4 in C-PCM water, in PySCF, 2 runs (28 to 29 atoms): 888 to 1,355 s each on 16 vCPUs (AMD EPYC, Intel Xeon).", "a search by a learned potential (OrbMol-v2, with a cheap continuum), with single points by B3LYP-D4 in C-PCM water in PySCF (3 atoms): 18 s on 8 vCPUs (AMD EPYC).", "relaxation of the likeliest forms by B3LYP-D4 in C-PCM water, in PySCF (3 atoms): 17 s on 4 vCPUs (AMD EPYC).", "vibrations by B3LYP-D4 in C-PCM water, in PySCF (3 atoms): 5 s on 4 vCPUs (AMD EPYC).", "def2-TZVPD single points in PySCF, in four functionals in SMD water, and in ωB97M-V also in C-PCM and a vacuum, 11 runs (3 to 23 atoms): 11 to 1,450 s each on 4 vCPUs (AMD EPYC, Intel Xeon).", "def2-TZVPD single points in PySCF, in four functionals in SMD water, and in ωB97M-V also in C-PCM and a vacuum, 6 runs (25 to 29 atoms): 565 to 867 s each on 8 vCPUs (AMD EPYC, Intel Xeon).", "vibrations by B3LYP-D4 in C-PCM water, in PySCF, 7 runs (19 to 29 atoms): 426 to 1,401 s each on 16 vCPUs (AMD EPYC, Intel Xeon).", "a search of outer waters by a learned potential (OrbMol-v2, with a cheap continuum), 4 runs (58 to 65 atoms): 1,337 to 1,755 s each on 32 vCPUs (AMD EPYC).", "relaxation with outer waters by B3LYP-D4 in C-PCM water, in PySCF, 3 runs (61 to 65 atoms): 713 to 1,494 s each on 32 vCPUs (AMD EPYC).", "def2-TZVPD single points in PySCF, in three functionals in SMD water, 4 runs (58 to 65 atoms): 935 to 1,408 s each on 32 vCPUs (AMD EPYC).", "vibrations with outer waters by B3LYP-D4 in C-PCM water, in PySCF, 6 runs (61 to 62 atoms): 2,943 to 4,394 s each on 32 vCPUs (AMD EPYC, Intel Xeon).", "a search by a learned potential (OrbMol-v2, with a cheap continuum), with single points by B3LYP-D4 in C-PCM water in PySCF (25 atoms): 359 s on 16 vCPUs (AMD EPYC).", "relaxation of the likeliest forms by B3LYP-D4 in C-PCM water, in PySCF, 3 runs (22 to 25 atoms): 258 to 1,120 s each on 8 vCPUs (Intel Xeon).", "relaxation with outer waters by B3LYP-D4 in C-PCM water, in PySCF (58 atoms): 1,266 s on 16 vCPUs (AMD EPYC)."]}